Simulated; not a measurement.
{"formula": "MgFe4Pt5", "space_group": "P4/mmm", "property": "relaxed structure and formation energy", "method": {"name": "r²SCAN", "program": "our DFT code", "known_error": "On magnetic metals in our tests, it missed measured formation enthalpies by 0.08 eV per atom and volumes by 2% on average. Its competing phases and elements may have used any of our builds. Put on one zero, their energies agreed within 0.13 meV per atom in nine of ten, but about one magnetic run in fifty ended in another state."}, "notes": ["A learned potential took the relaxation's first steps, and DFT finished it. No distortion of lower symmetry was looked for, except any that an order of spins or orbitals brings, so the crystal may be unstable against one.", "The values with spin–orbit coupling rest on a further run, with no atom moved and the spins started along c. All the others leave it out. In our tests on six compounds, our DFT code and VASP differed by 0.01 eV per atom on average in the coupling's effect on the formation energy.", "The hull is built from a list of measured and predicted phases of these elements, in the same method. Most of those were relaxed by a learned potential and then loosely by DFT, which in a few left the potential's cell as it was.", "In our tests the cohesive energies of 22 transition metals missed by 0.4 eV per atom on average, and a compound carries its elements' errors in proportion.", "The states at the Fermi level are averaged over about 0.1 eV.", "A label such as Fe1 counts that element's sites, in the structure's order.", "The formation energy is relative to hcp Mg, ferromagnetic bcc Fe and fcc Pt.", "Our list of phases has no other structure of this formula, so none was compared.", "r²SCAN puts the magnetic metals Cr, Fe and Co too low in energy beside many of their compounds, so one that has been made can seem unstable, most of all where that element is among its competing phases. In our tests, the formation energies of CoSb, Co₂P, Zr₂Co, HfCo₂, FeGe, FeSi and Cr₃Si lay about 0.1 to 0.2 eV per atom above measured ones, but those of Pt's alloys with Cr or Fe (CrPt₃, FePt, FePt₃ and Fe₃Pt) lay about as far below.", "r²SCAN can give a metal moments that are too large, or that the real one lacks, and can choose the wrong order."], "values": {"formation_energy_eV_per_atom": -0.433, "energy_above_hull_meV_per_atom": 22, "cohesive_energy_eV_per_atom": 5.31, "band_gap_eV": 0.0, "states_at_fermi_level_per_eV_per_atom": 0.57, "unenhanced_sommerfeld_coefficient_mJ_per_K2_per_mol_of_atoms": 1.33, "density_g_per_cm3": 14.3, "volume_Å3_per_atom": 14.2, "magnetic_order": "ferromagnetic", "kind_of_order_is_decided_in_this_method": true, "net_moment_μB_per_formula_unit": 14.4, "formation_energy_with_spin_orbit_eV_per_atom": -0.415, "band_gap_with_spin_orbit_eV": 0.0, "states_at_fermi_level_with_spin_orbit_per_eV_per_atom": 0.57, "dimensions_of_bonding": 3, "is_polar": false, "nearest_neighbours_Å": {"Fe–Pt": 2.66, "Mg–Pt": 2.76}, "neighbours": {"Mg": "8 Pt at 2.76 Å and 4 Mg at 2.77 Å [cuboctahedron]", "Fe1": "8 Pt (4 at 2.66 and 4 at 2.68 Å) and 4 Fe at 2.77 Å [cuboctahedron]", "Fe2": "8 Pt (4 at 2.68 and 4 at 2.69 Å) and 4 Fe at 2.77 Å [cuboctahedron]", "Pt1": "8 Fe at 2.68 Å and 4 Pt at 2.77 Å [cuboctahedron]", "Pt2": "4 Fe at 2.66 Å, 4 Mg at 2.76 Å and 4 Pt at 2.77 Å [cuboctahedron]", "Pt3": "8 Fe (4 at 2.68 and 4 at 2.69 Å) and 4 Pt at 2.77 Å [cuboctahedron]"}, "shortest_distances_of_other_pairs_Å": {"Mg–Fe": 3.74}, "lowest_mixture_of_other_formulas": [{"formula": "FePt", "space_group": "P4/mmm", "share_of_atoms": 0.8, "formation_energy_eV_per_atom": -0.341, "structure_is_from": "the Materials Project"}, {"formula": "MgPt", "space_group": "P4/mmm", "share_of_atoms": 0.2, "formation_energy_eV_per_atom": -0.912, "structure_is_by_analogy": true}], "energy_above_that_mixture_meV_per_atom": 22}, "structure": {"cell": {"a": 2.774, "c": 18.451}, "sites": [["Mg", "1a", 0, 0, 0], ["Fe", "2g", 0, 0, 0.2025], ["Fe", "2g", 0, 0, 0.4007], ["Pt", "1d", 0.5, 0.5, 0.5], ["Pt", "2h", 0.5, 0.5, 0.1049], ["Pt", "2h", 0.5, 0.5, 0.3013]], "relaxed_in": "r²SCAN", "before_relaxation": {"source": "a calculated one from the Alexandria database", "space_group": "P4/mmm", "cell": {"a": 2.779, "c": 18.641}, "sites": [["Mg", "1a", 0, 0, 0], ["Fe", "2g", 0, 0, 0.2029], ["Fe", "2g", 0, 0, 0.4009], ["Pt", "1d", 0.5, 0.5, 0.5], ["Pt", "2h", 0.5, 0.5, 0.1053], ["Pt", "2h", 0.5, 0.5, 0.3017]]}}, "run_times": {"relaxation_and_ground_state": ["The learned potential PET-OMat, first guess at the structure, which DFT may not use (10 atoms): 7 s on 4 vCPUs (AMD EPYC).", "Our DFT code, r²SCAN single point, 9 runs (10 atoms): from 13 s (64 k-points, spin-polarised) to 30 s (512 k-points, spin-polarised, light settings) on 4 vCPUs (AMD EPYC), summing to 3.5 min.", "Our DFT code, r²SCAN single point, 22 runs (spin-polarised): from 12 s (20 atoms, 196 k-points, light settings) to 59 s (40 atoms, 128 k-points, light settings) on 16 vCPUs (AMD EPYC), summing to 8.1 min.", "Our DFT code, r²SCAN relaxation, 2 runs (spin-polarised): 15 s (10 atoms, 256 k-points, 4 steps) and 30 s (20 atoms, 128 k-points, 6 steps) on 16 vCPUs (AMD EPYC).", "Our DFT code, r²SCAN single point, 3 runs (20 atoms, spin-polarised, light settings): from 28 s to 38 s (both of those: 200 k-points) on 16 vCPUs (AMD EPYC), summing to 1.7 min.", "Our DFT code, r²SCAN relaxation, with its SCF unconverged (20 atoms, 169 k-points, spin-polarised, 1 step): 3.0 min on 16 vCPUs (AMD EPYC).", "Our DFT code, r²SCAN relaxation (20 atoms, 169 k-points, spin-polarised, 7 steps): 18 min on 16 vCPUs (AMD EPYC).", "Our DFT code, r²SCAN single point with band energies (10 atoms, 648 k-points, bands at 181 k-points, spin-polarised): 19 s on 16 vCPUs (AMD EPYC).", "Our DFT code, r²SCAN single point with density of states (10 atoms, 162 k-points, 1,296-point k-mesh for the density of states, spin-polarised): 15 s on 16 vCPUs (AMD EPYC).", "Our DFT code, r²SCAN+SOC single point with density of states (10 atoms, 162 k-points, 1,296-point k-mesh for the density of states): 40 s on 16 vCPUs (AMD EPYC).", "Together these used 9.1 vCPU-hours."]}}